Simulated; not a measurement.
{"step": "SiHCl3* → SiCl3* + H*", "covered_by": "Pt*, 28 in the cell, or 17.7 a nm²", "face": "PtSi(011)", "about": "Part of a network of reactions for the thermal atomic layer deposition of PtSi on itself. The slab was cut from the crystal at rev-vdW-DF2's lattice (a = 5.657, b = 3.626, c = 5.967 Å), and is 8.2 Å thick, with its lowest 50% of atoms held and Si outermost. In rev-vdW-DF2 it had the lowest surface energy of 37 endings of 9 low-index faces that aren't polar, each in its smallest cell, at chemical potentials midway between those of the film's equilibria with its two neighbouring solids. In rev-vdW-DF2's tests of this slab with Cl, CO and an adatom, a finer k-mesh than the energies' moved an energy of adsorption by up to 0.02 eV (1.4%), and more held layers by 0.11 eV (9.7%), where the percentages are of those energies' mean size.", "method": "Plane-wave PAW DFT in our DFT code. rev-vdW-DF2 made the structures and vibrations, from starts that learned potentials proposed, and r²SCAN+rVV10, optB88-vdW and RPBE are single points on those structures. optB88-vdW is close kin to rev-vdW-DF2, so their agreement shows little. RPBE has no dispersion, so it binds large fragments too weakly, to the slab and to each other. A star marks what is adsorbed. Energies are electronic, with no zero-point energy unless they say so. PET-MAD ran with D3 dispersion. The slab is Pt48Si48, with its lowest 48 atoms held, in a cell of 1.58 nm² by 27.5 Å, with a dipole correction. Its k-mesh is 2×2 shifted for structures and 2×2 shifted for energies, which are extrapolated from a Gaussian smearing of 0.2 eV. Each energy had a search for lower electronic states. rev-vdW-DF2's also tested for a magnet, and the other methods have spin only where it found one. In a bond or a structure the slab's atoms are marked (s) and the layer's (l), and z is from the slab's highest atom under the layer alone. Atoms count as bonded within 1.22 times the sum of their covalent radii plus 0.1 Å, and hollows of different stacking aren't told apart. Wavenumbers are with the slab held still, so by the reduced mass the stretch of a bond to one of its atoms is too low, by up to about half where that atom is much the lighter. The layer is held still too, so the stretch of a heavy atom's bond to one of its light atoms can be several times too low. The layer serves as the surface. Its atoms stay near their places in the lowest arrangement found in which all touch the slab, and none of the slab's moves by over about 1.8 Å. Each energy is taken against that layer alone. Whatever the equation names is added to the whole layer. Whether such a layer would form, or last at a process's temperature, isn't tested here. Each reactant and product is at its lowest found, in a cell of its own with the whole layer. But SiHCl3* was sought by landing the free molecule, so a lower form may lie behind a barrier. A path may pass through such a form, and the values still count from the given one.", "the_layer_alone_in_rev-vdW-DF2": {"copies_by_their_bonds": {"Pt to 1 Si": 14, "Pt to 1 Pt and 2 Si": 4, "Pt to 2 Pt and 1 Si": 4, "Pt to 1 Pt and 1 Si": 4, "Pt to 3 Pt and 2 Si": 2}, "contacts_of_bonding_length_between_copies": {"Pt–Pt": 84}, "it_rebuilds_the_face": "It moves atoms of the slab by up to about 1.1 Å."}, "search": "The learned potential PET-MAD began 18 scans and 40 guesses with the bonds half made, and refined the lowest. DFT tried 3 of its lowest paths, and a lower one may exist. Moves between sites are taken to be faster than the step.", "known_errors": ["Against 15 barriers of small molecules on Ru, Rh, Ir and NiAl, derived from measurements (three are those of functionals that match molecular beams, one of them RPBE), the mean absolute error was 0.41 eV (46% of the mean size) in rev-vdW-DF2, 0.50 (55%) in r²SCAN+rVV10, 0.35 (39%) in optB88-vdW and 0.16 (18%) in RPBE. On average rev-vdW-DF2 put the 7 from the gas 0.56 eV (77%) too low, the 5 splittings on the surface 0.29 eV (31%) too low and the 3 recombinations 0.28 eV (22%) too high. In rev-vdW-DF2, 29 differences between them of over 0.2 eV (0.87 on average) were 58% off, and 86% had the right sign. So rev-vdW-DF2 missed our pass mark (0.2 eV and 25%, with differences under 50% off and 85% right in sign). RPBE met it. Trends between faces are barely tested. No measured case had a halogen, a precursor or a large ligand, or was on Mo or a silicide.", "That check is of clean faces. Among spectators only two values were checked, water's binding among O on Ru and CO's barrier to burning among O on Rh (with 0.44 of a layer, against the measured 0.5), and the mean absolute error was 0.18 eV (20% of the mean size) in rev-vdW-DF2, 0.33 (37%) in r²SCAN+rVV10, 0.18 (21%) in optB88-vdW and 0.27 (30%) in RPBE. These are too few for a pass.", "A lower arrangement may exist. A fragment that is no step's reactant has seldom had such a start.", "Of 161 random states and tops on covered faces, a search twice as long from another seed found one lower by over 0.1 eV for 29 (18%), by 1.12 eV at most, and only a higher one for 25. It found one for 1 of the 2 that had none.", "In 14 random cases with no spin in the narrower cells, VASP's r²SCAN+rVV10 gave the saddles' heights over their two ends within 0.008 eV of this program's on average (1.0% of their mean size), and 0.04 eV at worst."], "outcome": "The top is a saddle that was converged on DFT's forces, with a negative curvature along its mode. DFT relaxations from its two sides gave the structures before and after it. Those could stop at 0.05 eV/Å, so either may be a shelf and no true minimum. The saddle's mode hardly changes the reacting Si–H distance, so it's mainly another motion, such as a turn, a slide or an approach to the slab.", "top_above_the_reactants_eV": {"covered": {"rev-vdW-DF2": 0.02, "r²SCAN+rVV10": 0.02, "optB88-vdW": 0.04, "RPBE": 0.03, "range": "0.02 eV, of values near zero (0.02 eV without RPBE)"}, "clean": {"rev-vdW-DF2": 0.31, "r²SCAN+rVV10": 0.29, "optB88-vdW": 0.38, "RPBE": 0.34}}, "top_above_the_free_molecule_eV": {"covered": {"rev-vdW-DF2": -0.63, "r²SCAN+rVV10": -0.81, "optB88-vdW": -0.68, "RPBE": 0.34, "range": "1.15 eV, 187% of their mean size (0.18 eV without RPBE)", "signs": "differ, but only by RPBE's"}, "clean": {"rev-vdW-DF2": -0.07, "r²SCAN+rVV10": -0.12, "optB88-vdW": -0.11, "RPBE": 0.57}}, "rise_of_the_top_from_the_clean_face_eV": {"rev-vdW-DF2": -0.56, "r²SCAN+rVV10": -0.68, "optB88-vdW": -0.58, "RPBE": -0.23, "range": "0.45 eV, 88% of their mean size (0.12 eV without RPBE)", "signs": "agree"}, "rates": {"about": "By transition-state theory, at kT/h over the highest in free energy of the top and the two sides, with no tunnelling, diffusion or count of equivalent paths. Where two fragments meet, a constant is per site, and is to be multiplied by both coverages. The adsorbate's atoms vibrate harmonically on a rigid slab, with imaginary modes and those under 50 cm⁻¹ raised to that, which understates the entropy of what is loosely bound. They leave out the layer's own vibrations and the entropy of its arrangements. The products apart have no energy here, so no rise to them is counted.", "°C": [200, 300, 400], "forward": {"rev-vdW-DF2_zero_point_change_to_the_top_eV": -0.01, "rev-vdW-DF2_prefactor_over_the_top_at_300_°C_per_s": "1.3e+12", "log10_rate_constant_per_s": {"rev-vdW-DF2": [12.1, 12.1, 12.1], "r²SCAN+rVV10": [12.0, 12.1, 12.1], "optB88-vdW": [11.8, 11.8, 11.9], "RPBE": [11.9, 11.9, 12.0], "range": [0.3, 0.3, 0.2], "range_without_RPBE": [0.3, 0.3, 0.2]}}, "from_the_gas": {"about": "Of an ideal gas that is trapped at every collision, and then either leaves or takes this step, on 15 sites a nm².", "collisions_per_site_and_s_at_10_Pa": [6900.0, 6300.0, 5800.0], "log10_chance_per_collision": {"rev-vdW-DF2": [0.0, 0.0, -0.1], "r²SCAN+rVV10": [0.0, 0.0, 0.0], "optB88-vdW": [0.0, 0.0, 0.0], "RPBE": [-7.9, -7.1, -6.5], "range": [7.9, 7.1, 6.5], "range_without_RPBE": [0.0, 0.0, 0.1]}}}, "in_rev-vdW-DF2": {"apart": {"SiHCl3*": "Cl to 1 Pt", "H*": "H to 2 Pt"}, "along_the_path": {"before": {"eV_against_the_top_on_the_structures_mesh": -0.01, "parting_Si2–H3_Å": 1.52, "bonded": "Cl to 1 Pt"}, "top": {"eV_against_the_top_on_the_structures_mesh": 0.0, "parting_Si2–H3_Å": 1.55, "bonded": "Cl to 1 Pt; Si to 1 Pt; H to 1 Pt"}, "after": {"eV_against_the_top_on_the_structures_mesh": -1.33, "parting_Si2–H3_Å": 3.07, "bonded": "Si to 2 Pt; H to 2 Pt; Cl to 1 Pt"}}, "at_the_top": {"bonds_to_the_slab_Å": {"Cl1–Pt(l)": [2.73], "Si2–Pt(l)": [2.98], "H3–Pt(l)": [1.85]}, "own_bonds_Å": {"Cl1–Si2": 2.08, "Si2–H3": 1.55, "Si2–Cl4": 2.05, "Si2–Cl5": 2.05}, "bader_charge_e": 0.07, "bader_charges_e": {"Cl1": -0.67, "Si2": 2.68, "H3": -0.52, "Cl4": -0.71, "Cl5": -0.71}, "work_function_eV": {"the_layer_alone": 5.58, "with_it": 5.37}, "wavenumbers_cm-1": "37i 23 28 44 68 97 162 167 209 416 494 536 562 1047 1645", "structure_Å": "Cl1 0.00 0.00 4.85; Si2 -1.51 1.40 4.49; H3 -1.19 2.48 3.43; Cl4 -1.73 2.45 6.23; Cl5 -3.24 0.36 4.12; Pt(l) 0.13 -0.56 2.18; Pt(l) -0.37 2.06 1.82"}}, "notes": ["SiHCl3* is bound differently on the clean face (no bond to the slab), so the two faces' values are of unlike states.", "SiHCl3* is taken as it lands from the gas, with no full bond from its Si to the slab. A form with one may be much lower, and may be the one in which it lands on another face.", "In RPBE the reactant lies above the free molecule at this structure, so barriers and rates from that state mean little there."], "doubts": ["Some of these results are doubtful; see the notes after them."], "notes_on_the_results": {"doubts": ["In rev-vdW-DF2 1 of 5 starts of SiHCl3* didn't stay as they were. The lowest of those became SiCl3* + H*, 0.96 eV below the given state, which may be short-lived.", "On PET-MAD 29 of 112 starts of SiHCl3* broke up, so it may split as it lands. Its state is only the lowest that stayed whole."]}, "run_times": ["a search for a fragment's layers with the learned potential PET-MAD (128 atoms): 9,086 s on 16 vCPUs (AMD EPYC).", "anneals by molecular dynamics, and relaxations with a learned potential, and not DFT (124 atoms): 121 s on one shared H100.", "relaxations with a learned potential, and not DFT (124 atoms): 1 s on one shared H100.", "rev-vdW-DF2 relaxation of a slab in our DFT code, 4 runs (124 atoms): 258 to 484 s each on 16 vCPUs (AMD EPYC).", "rev-vdW-DF2 single point on a slab in our DFT code, with a search for lower electronic states, 4 runs (124 to 129 atoms): 82 to 1,051 s each on 16 vCPUs (AMD EPYC, Intel Xeon).", "a search for a fragment's poses with the learned potential PET-MAD (129 atoms): 1,213 s on 16 vCPUs (Intel Xeon).", "a search for a step's saddles with the learned potential PET-MAD (129 atoms): 1,378 s on 16 vCPUs (AMD EPYC).", "rev-vdW-DF2 search for a saddle and its ends in our DFT code, with the learned potential PET-MAD choosing the steps (129 atoms): 2,977 s on 16 vCPUs (Intel Xeon).", "r²SCAN+rVV10 single point on a slab in our DFT code, with a search for lower electronic states, 2 runs (124 to 129 atoms): 275 to 641 s each on 16 vCPUs (AMD EPYC, Intel Xeon).", "optB88-vdW single point on a slab in our DFT code, with a search for lower electronic states, 2 runs (124 to 129 atoms): 72 to 150 s each on 16 vCPUs (AMD EPYC, Intel Xeon).", "RPBE single point on a slab in our DFT code, with a search for lower electronic states, 2 runs (124 to 129 atoms): 66 to 79 s each on 16 vCPUs (Intel Xeon).", "rev-vdW-DF2 force constants of an adsorbate by finite differences in our DFT code (129 atoms): 1,286 s on 16 vCPUs (Intel Xeon)."]}